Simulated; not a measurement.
{"material": "amorphous SiO₂/largely crystalline HfO₂ with an oxide layer of 75% Rb and 25% Ge", "family": "dipole layers between amorphous silica and largely crystalline hafnia", "design": {"dopant": "Rb", "codopant": "Ge", "share": 25}, "added_cations_1e14_per_cm2": {"Ge": 1.81, "Rb": 5.44}, "method": "Learned potentials made this structure. NEP89 quenched the two films, and PET-MAD relaxed them, and then, with every mass set to 25 u, melted the middle of the stack at 5000 K, held it at 3200 K for 4.5 ps, cooled it to 1400 K in 9 ps and then to 100 K, and relaxed it. r²SCAN at 500 eV (PAW, Γ point, dipole correction) then relaxed it for up to 12 steps, towards 0.12 eV/Å. Atoms tagged 0 stayed where the potentials put them, and those tagged 2 moved as one body. The undoped stacks' and crystalline oxides' values were calculated beforehand in the DFT code, with the same PAW files. A threshold shift is the vacuum step of a blank, which is the same stack with a layer of HfO₂, less this stack's.", "check_against_measurements": "This method missed its check: for six elements, differences between mean shifts were 0.32 V off, where 0.25 was allowed and predicting no change gives 0.44. That supports a large change's direction, and not its size. The other quantities are unchecked. No measured shift was compared for Ge. No measured shift was compared for Rb.", "limits": "There is no silicon channel, gate metal or fixed charge, and the layer was put at the interface by hand. The potentials have no explicit long-range electrostatics. PET-MAD's energies favour large dipoles more than r²SCAN's do, so it probably exaggerates differences between layers. The slab's free faces can set its gap. The melt's height is fixed by an assumed volume for each oxide, which the added thickness mostly repeats.", "note": "This is one small glass. Its step scatters from glass to glass by 0.6 to 1.2 V, depending on the layer, so only the mean of many is a prediction. A state's shares are as the DFT code divides it among the atoms, and another division would give other shares.", "zero_of_the_shifts": "The blank only adds HfO₂ to HfO₂, which should shift nothing, yet its vacuum step lies 0.26 ± 0.05 V from that of the stack with no layer, for an unknown cause. So the zero of these shifts is unsure by about that much, and those from the blank were mostly more negative than the measured ones.", "threshold_shift_of_all_cells_V": {"mean": -1.638, "standard_error": 0.102, "cells": 123, "mean_from_the_stack_with_no_layer": -1.373}, "r2SCAN": {"vacuum_step_hafnia_less_silica_eV": 0.506, "slab_gap_eV": 3.37, "highest_filled_state_shares": {"O": 0.93, "Si": 0.03, "Hf": 0.01, "Rb": 0.03, "Ge": 0.0}, "lowest_empty_state_shares": {"O": 0.63, "Si": 0.27, "Hf": 0.01, "Rb": 0.08, "Ge": 0.02}, "threshold_shift_V": -2.055, "largest_force_left_eV_per_angstrom": 0.12, "dopants": {"Ge": {"effective_coordination_number": 3.96, "oxygen_bond_angstrom": 1.759, "share_of_its_oxygens_on_Si": 0.38, "share_of_its_oxygens_on_Hf": 0.62}, "Rb": {"effective_coordination_number": 4.86, "oxygen_bond_angstrom": 2.857, "share_of_its_oxygens_on_Si": 0.57, "share_of_its_oxygens_on_Hf": 0.5}}, "Si_O_Si_bridges": 44, "oxygens_on_one_Si": 8, "O_O_bonds": 0}, "structure_from_the_learned_potentials": {"cell_angstrom": [10.5, 10.5, 30.0], "elements": "O O Si O O O O O O O Si O O O Si Si O O Si Si O O Si Si O O Si O Si Si O Si Si Si Si Si O Si Si O Si O Si O O O O O Si O O O O O O Si O O O O O O O Si O O Si O O O O O Hf O O Hf O O O O O Hf Hf Hf O Hf O O O O Hf O O O Hf O O Hf Hf O O O O O O O Hf O O O Hf Hf Hf O O O O O O O O Hf O O O Hf Hf Hf O Hf O Hf O O Hf O O O O Hf Hf Hf O O Rb O O Ge O O O O Rb Rb Rb O Rb Ge Rb", "tags": "010111010010110100001001011111000111000000000101000011110111110111111000211212212211112222212211112211211212211121122121221121121222211211221221111111111111111", "positions_angstrom": [[8.918, 8.432, 8.661], [3.389, 0.418, 12.341], [9.775, 1.052, 7.427], [8.098, 10.144, 10.482], [9.542, 7.566, 11.023], [5.799, 0.614, 11.366], [4.837, 8.443, 8.259], [0.905, 5.734, 11.711], [6.283, 1.078, 8.875], [0.777, 1.049, 6.84], [6.357, 7.842, 12.315], [5.702, 6.305, 5.83], [1.024, 10.351, 10.967], [4.775, 6.576, 10.217], [7.134, 6.383, 6.703], [1.835, 10.211, 12.423], [3.78, 4.45, 5.575], [2.109, 9.531, 5.715], [1.842, 8.138, 6.556], [5.511, 2.351, 8.229], [7.333, 8.203, 13.545], [2.535, 3.349, 7.529], [4.111, 5.93, 6.226], [7.857, 3.953, 10.65], [6.579, 3.515, 8.006], [9.772, 0.581, 15.935], [0.553, 1.194, 10.206], [3.701, 4.998, 11.967], [10.306, 9.542, 16.113], [8.455, 8.512, 10.215], [4.159, 5.885, 7.85], [8.142, 3.76, 7.728], [2.794, 3.078, 9.098], [0.583, 2.366, 12.846], [2.122, 4.655, 11.549], [9.818, 6.178, 11.877], [8.94, 2.442, 7.128], [2.239, 0.499, 6.413], [9.228, 8.556, 7.07], [8.087, 7.658, 6.301], [5.133, 6.892, 8.693], [8.111, 5.044, 6.703], [3.501, 2.99, 6.264], [4.367, 2.756, 9.298], [4.866, 2.257, 6.755], [10.43, 2.181, 11.346], [2.849, 6.98, 5.907], [6.28, 4.458, 10.878], [3.508, 9.333, 8.588], [3.264, 0.193, 7.694], [6.653, 6.576, 8.245], [2.259, 8.384, 8.125], [7.065, 7.883, 10.833], [1.95, 8.766, 12.936], [1.818, 3.434, 12.579], [4.503, 10.123, 11.501], [0.204, 7.961, 6.613], [2.268, 4.325, 9.978], [7.676, 2.315, 10.867], [5.808, 6.335, 12.606], [5.097, 8.848, 12.303], [1.17, 0.929, 13.334], [8.663, 4.085, 9.239], [7.032, 0.898, 10.336], [3.762, 9.733, 10.119], [8.802, 4.92, 11.553], [5.137, 5.521, 11.373], [1.893, 1.834, 9.573], [9.561, 6.43, 13.451], [9.102, 10.183, 6.818], [2.8, 1.732, 5.482], [9.939, 0.973, 9.047], [10.299, 8.14, 24.091], [3.304, 0.527, 18.879], [1.931, 3.363, 19.357], [6.799, 2.893, 24.094], [1.516, 5.416, 20.902], [1.552, 4.186, 24.465], [3.299, 1.417, 22.704], [1.165, 2.089, 17.205], [10.298, 9.392, 22.508], [3.299, 2.891, 24.092], [5.257, 1.397, 19.24], [10.425, 9.183, 20.407], [1.544, 0.296, 20.9], [8.746, 6.999, 18.012], [8.549, 1.747, 24.518], [3.299, 6.668, 22.706], [6.8, 6.667, 22.705], [8.548, 9.436, 24.466], [8.55, 5.555, 22.993], [8.646, 10.431, 20.938], [10.3, 6.67, 22.702], [1.548, 1.745, 24.516], [9.871, 2.645, 15.97], [10.108, 2.471, 19.96], [9.653, 8.847, 14.717], [10.338, 4.462, 20.244], [3.299, 8.141, 24.093], [5.049, 1.745, 24.517], [4.979, 0.298, 20.918], [1.704, 8.373, 20.004], [10.299, 1.419, 22.705], [0.415, 4.358, 16.145], [6.89, 7.433, 18.57], [5.05, 6.995, 24.518], [6.638, 4.28, 20.276], [6.798, 9.391, 22.509], [10.298, 4.142, 22.511], [9.601, 8.598, 17.28], [6.806, 8.774, 20.041], [1.348, 1.444, 19.141], [6.8, 8.14, 24.092], [5.108, 5.503, 20.845], [5.785, 1.998, 17.324], [5.045, 4.186, 24.466], [8.546, 4.187, 24.468], [6.93, 4.484, 18.235], [6.799, 1.418, 22.706], [8.686, 2.363, 17.709], [8.552, 6.995, 24.518], [5.049, 0.305, 22.993], [10.017, 5.543, 18.628], [3.123, 5.411, 18.308], [3.299, 4.141, 22.508], [2.049, 4.002, 17.177], [8.586, 1.152, 19.363], [1.548, 0.306, 22.99], [4.829, 8.374, 19.956], [5.049, 5.556, 22.993], [5.048, 9.435, 24.466], [8.548, 0.306, 22.993], [6.799, 4.14, 22.51], [7.059, 2.325, 20.028], [3.319, 9.526, 20.446], [1.547, 9.436, 24.464], [10.327, 0.072, 18.906], [8.464, 5.072, 20.82], [3.299, 9.39, 22.508], [10.299, 2.891, 24.094], [3.311, 4.728, 20.14], [1.548, 5.556, 22.993], [1.548, 6.995, 24.518], [4.681, 3.204, 19.833], [3.103, 0.728, 15.701], [8.9, 7.995, 19.936], [8.127, 6.669, 15.973], [7.145, 3.082, 17.161], [3.37, 3.776, 15.867], [7.799, 3.262, 15.554], [6.876, 10.421, 18.923], [10.015, 2.791, 13.929], [1.611, 6.82, 14.547], [4.73, 2.949, 13.711], [8.162, 0.551, 13.66], [1.368, 9.334, 16.161], [2.956, 7.958, 17.644], [8.638, 7.461, 14.542], [5.413, 5.888, 16.496]]}, "structure_after_r2SCAN": {"cell_angstrom": [10.5, 10.5, 30.0], "elements": "O O Si O O O O O O O Si O O O Si Si O O Si Si O O Si Si O O Si O Si Si O Si Si Si Si Si O Si Si O Si O Si O O O O O Si O O O O O O Si O O O O O O O Si O O Si O O O O O Hf O O Hf O O O O O Hf Hf Hf O Hf O O O O Hf O O O Hf O O Hf Hf O O O O O O O Hf O O O Hf Hf Hf O O O O O O O O Hf O O O Hf Hf Hf O Hf O Hf O O Hf O O O O Hf Hf Hf O O Rb O O Ge O O O O Rb Rb Rb O Rb Ge Rb", "tags": "010111010010110100001001011111000111000000000101000011110111110111111000211212212211112222212211112211211212211121122121221121121222211211221221111111111111111", "positions_angstrom": [[8.918, 8.432, 8.661], [3.34, 0.413, 12.333], [9.775, 1.052, 7.427], [8.106, 10.174, 10.475], [9.546, 7.589, 11.017], [5.779, 0.606, 11.353], [4.837, 8.443, 8.259], [0.92, 5.748, 11.741], [6.283, 1.078, 8.875], [0.777, 1.049, 6.84], [6.371, 7.899, 12.296], [5.702, 6.305, 5.83], [0.983, 10.376, 10.948], [4.786, 6.586, 10.214], [7.134, 6.383, 6.703], [1.781, 10.242, 12.413], [3.78, 4.45, 5.575], [2.109, 9.531, 5.715], [1.842, 8.138, 6.556], [5.511, 2.351, 8.229], [7.362, 8.341, 13.476], [2.535, 3.349, 7.529], [4.111, 5.93, 6.226], [7.881, 3.982, 10.672], [6.579, 3.515, 8.006], [9.748, 0.945, 15.842], [0.544, 1.226, 10.202], [3.73, 5.044, 11.977], [10.316, 9.92, 16.007], [8.464, 8.54, 10.221], [4.159, 5.885, 7.85], [8.142, 3.76, 7.728], [2.794, 3.078, 9.098], [0.582, 2.444, 12.802], [2.156, 4.685, 11.563], [9.841, 6.23, 11.92], [8.94, 2.442, 7.128], [2.239, 0.499, 6.413], [9.228, 8.556, 7.07], [8.087, 7.658, 6.301], [5.133, 6.892, 8.693], [8.111, 5.044, 6.703], [3.501, 2.99, 6.264], [4.367, 2.756, 9.298], [4.866, 2.257, 6.755], [10.423, 2.252, 11.304], [2.849, 6.98, 5.907], [6.308, 4.492, 10.875], [3.508, 9.333, 8.588], [3.264, 0.193, 7.694], [6.653, 6.576, 8.245], [2.259, 8.384, 8.125], [7.055, 7.924, 10.8], [1.856, 8.78, 12.876], [1.872, 3.428, 12.542], [4.468, 10.134, 11.508], [0.204, 7.961, 6.613], [2.296, 4.336, 9.985], [7.665, 2.337, 10.876], [5.857, 6.377, 12.595], [5.064, 8.846, 12.29], [1.092, 0.978, 13.282], [8.663, 4.085, 9.239], [7.018, 0.914, 10.348], [3.747, 9.739, 10.112], [8.82, 4.966, 11.57], [5.163, 5.549, 11.381], [1.889, 1.837, 9.55], [9.572, 6.582, 13.473], [9.102, 10.183, 6.818], [2.8, 1.732, 5.482], [9.939, 0.973, 9.047], [10.231, 8.771, 24.068], [3.254, 1.122, 18.823], [1.878, 3.914, 19.356], [6.731, 3.524, 24.07], [1.452, 6.008, 20.878], [1.484, 4.817, 24.442], [3.231, 2.048, 22.681], [1.071, 2.619, 17.174], [10.229, 10.023, 22.484], [3.231, 3.522, 24.068], [5.199, 2.018, 19.182], [10.382, 9.768, 20.401], [1.491, 0.917, 20.874], [8.726, 7.49, 18.025], [8.481, 2.378, 24.495], [3.231, 7.299, 22.683], [6.732, 7.298, 22.682], [8.479, 10.067, 24.442], [8.481, 6.186, 22.97], [8.534, 10.967, 20.896], [10.232, 7.301, 22.679], [1.48, 2.376, 24.493], [9.829, 3.056, 15.905], [10.033, 3.044, 19.932], [9.651, 9.131, 14.646], [10.286, 5.028, 20.258], [3.231, 8.772, 24.07], [4.98, 2.376, 24.494], [4.898, 0.979, 20.887], [1.671, 9.004, 19.999], [10.23, 2.05, 22.682], [0.274, 4.812, 16.065], [6.872, 8.06, 18.532], [4.982, 7.626, 24.494], [6.584, 4.881, 20.282], [6.73, 10.022, 22.486], [10.23, 4.773, 22.488], [9.681, 9.0, 17.224], [6.801, 9.395, 20.011], [1.278, 2.006, 19.127], [6.732, 8.771, 24.069], [5.042, 6.111, 20.805], [5.738, 2.698, 17.267], [4.977, 4.817, 24.443], [8.477, 4.818, 24.444], [7.026, 5.103, 18.225], [6.731, 2.049, 22.683], [8.638, 2.805, 17.628], [8.483, 7.626, 24.495], [4.981, 0.936, 22.97], [10.041, 6.046, 18.592], [2.994, 6.001, 18.303], [3.231, 4.772, 22.485], [1.878, 4.578, 17.206], [8.521, 1.731, 19.363], [1.48, 0.937, 22.967], [4.82, 9.019, 19.973], [4.981, 6.187, 22.97], [4.98, 10.066, 24.443], [8.479, 0.937, 22.97], [6.73, 4.771, 22.487], [7.01, 2.936, 19.978], [3.293, 10.154, 20.43], [1.479, 10.067, 24.441], [10.256, 0.633, 18.885], [8.41, 5.695, 20.783], [3.231, 10.021, 22.485], [10.231, 3.522, 24.07], [3.243, 5.313, 20.131], [1.48, 6.187, 22.97], [1.48, 7.626, 24.495], [4.65, 3.832, 19.766], [2.955, 1.322, 15.596], [8.902, 8.55, 19.899], [8.115, 7.049, 16.004], [7.174, 3.697, 17.144], [3.214, 4.412, 15.902], [7.794, 3.808, 15.506], [6.796, 11.033, 18.867], [10.048, 2.998, 13.857], [1.66, 7.002, 14.639], [5.178, 3.63, 14.288], [8.213, 0.727, 13.57], [1.387, 9.767, 15.973], [2.867, 8.561, 17.657], [8.682, 7.699, 14.53], [5.336, 6.548, 16.692]]}, "run_times": ["melt and quench of 2 cells with the learned potential PET-MAD, 64 runs (159 atoms): 2,054 to 6,371 s each on 4 vCPUs (AMD EPYC, Intel Xeon).", "r²SCAN relaxation, 125 runs (159 atoms): 105 to 773 s each on 16 vCPUs (AMD EPYC, Intel Xeon).", "HSE06 single point, 4 runs (159 atoms): 440 to 1,208 s each on 16 vCPUs (AMD EPYC, Intel Xeon)."]}